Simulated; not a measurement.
{"formula": "Ca3Al", "space_group": "Cmcm", "property": "Bader charges", "method": {"name": "r²SCAN, with Bader's analysis of the density", "program": "our DFT code", "known_error": "In our tests on over 100 crystals, our DFT code's and VASP's mean charges of an element differed by 0.01 e in the median, and by about 0.3 e at most, in perchlorates, where our DFT code's match a calculation with all the electrons."}, "notes": ["A Bader charge is not an oxidation state: in a salt it's usually smaller, and in an alloy it also counts how the atoms share the space.", "Our own script averages the atoms' charges, and gives any maximum of the density on a bond between two like atoms of a non-metal or metalloid to those atoms."], "caution": "Some of these results are doubtful; see the notes after them.", "values": {"mean_charges_e": null}, "structure": {"cell": {"a": 4.084, "b": 13.524, "c": 10.118}, "sites": [["Ca", "4c", 0, 0.0611, 0.25], ["Ca", "8f", 0, 0.3567, 0.0583], ["Al", "4c", 0, 0.7417, 0.25]], "relaxed_in": "r²SCAN", "starting_structure": "a calculated one from the Alexandria database"}, "ground_state": {"method": "r²SCAN", "program": "our DFT code", "energy_above_hull_meV_per_atom": 45, "magnetic_order": "ferromagnetic", "kind_of_order_is_decided_in_this_method": false}, "notes_on_the_results": {"notes": ["A run for this analysis departs from the ground state's: a moment differs by 0.22 μB. So one of the two isn't converged, or they are in different states. For that reason its figures, which follow, don't count as the crystal's values.", "Bader charges, in e, as each element's mean: Al −2.92.", "The density has maxima away from the nuclei, whose 0.48 electrons per formula unit belong to no atom.", "Some are so faint that a small change of the density could remove them. Ca has +1.13 e with them and about +0.97 without, so its charge is not settled.", "The atoms' regions have mean volumes, in Å³, of: Ca 21.2 and Al 66.1. They leave out 7% of the cell, where the density is under 0.001 electrons per bohr³ or belongs to no atom.", "The remaining notes are on the crystal's structure and ground state.", "Another structure of this formula, one from Alexandria in space group Pnma, lies 12 meV per atom below the crystal.", "DFT often gives a metal weak moments that the real one lacks, so this one's may not be real."]}, "run_times": {"this_property": ["Our DFT code, r²SCAN single point with Bader charges, 2 runs (8 atoms, 320 k-points, spin-polarised): 27 to 44 s each on 16 vCPUs."]}}